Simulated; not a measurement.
{"series": "Core levels of the products of the adsorption of ethyl compounds, EtX, on hydroxylated monoclinic ZrO₂(-111), with 4.5 bridging OH per nm²", "what_changes": "the head group X", "about": "These values are gathered from the members' own records, and the series may have further members that aren't given here. A pair of members is compared in the methods that have both. The methods disagree on it if two put it in opposite orders, each by more than any stated margin, and it's otherwise too close to tell if one is within that margin. Signs are counted likewise. A percentage is null where the mean size is within the margin. Agreement between methods doesn't show that they're right.", "quantities": [{"quantity": "shift of the named atom's line from the free molecule's, in eV", "methods_and_checks": ["Plane-wave PAW DFT in VASP 6.6.1, as the difference of total energies with and without a core hole, corrected on a surface for the hole's periodic images. Each functional takes the same structure, which r²SCAN+rVV10 in our DFT code relaxed, mostly from a learned potential's proposal. Each element's binding energies are tied to one measured line, so the functionals' agreement on their size shows little, and it's their changes between members that test them. The runs have a frozen core, and on our test molecules r²SCAN's 2p shifts of Al, Si, P and S were on average 6 to 7% larger than all-electron PySCF's, by up to 0.6 eV, and some metals' were off by as large a share or more. A small shift whose initial- and final-state parts nearly cancel can be off by a larger one. A member with unlike atoms of an element gives the sort that its note names. Unless the quantity names an element, that atom can be of another element from one member to the next, as the one that binds comes first. Outside metals each face has its own zero, its vacuum level, so a change of binding energy between faces includes that of their potentials, and spectra wouldn't show it as it stands. Members can differ in their site and coverage, and their own records have the known errors."], "members": [{"member": "EtSH", "note": "2p3/2 of S in C2H5S, bonded to C, and to Zr of the surface; counted from free EtSH's S bonded to H and C; its sort is unchecked against measurements", "r²SCAN": -3.16, "HSE06": -3.17, "PBEsol": -3.06}, {"member": "EtCOOH", "note": "1s of O in C3H5O2, bonded to C, and to Zr of the surface; counted from free EtCOOH's O bonded to C; its sort is unchecked against measurements", "r²SCAN": -1.9, "HSE06": -1.93, "PBEsol": -1.89}], "agreement": {"margin": 0.1, "all methods": {"on_each_member's_sign": {"agree": 2, "disagree": 0}, "on_each_pair's_order": {"agree": 1, "disagree": 0}}, "HSE06 against r²SCAN": {"on_each_member's_sign": {"agree": 2, "disagree": 0}, "on_each_pair's_order": {"agree": 1, "disagree": 0}, "mean_difference": -0.02, "mean_absolute_difference_as_percent_of_the_mean_size": 0.8, "mean_absolute_difference_in_changes_between_members_as_percent_of_their_mean_size": 1.6}, "PBEsol against r²SCAN": {"on_each_member's_sign": {"agree": 2, "disagree": 0}, "on_each_pair's_order": {"agree": 1, "disagree": 0}, "mean_difference": 0.055, "mean_absolute_difference_as_percent_of_the_mean_size": 2.2, "mean_absolute_difference_in_changes_between_members_as_percent_of_their_mean_size": 7.1}}}, {"quantity": "C 1s binding energy from the clean face's vacuum level, in eV", "methods_and_checks": ["Plane-wave PAW DFT in VASP 6.6.1, as the difference of total energies with and without a core hole, corrected on a surface for the hole's periodic images. Each functional takes the same structure, which r²SCAN+rVV10 in our DFT code relaxed, mostly from a learned potential's proposal. Each element's binding energies are tied to one measured line, so the functionals' agreement on their size shows little, and it's their changes between members that test them. The runs have a frozen core, and on our test molecules r²SCAN's 2p shifts of Al, Si, P and S were on average 6 to 7% larger than all-electron PySCF's, by up to 0.6 eV, and some metals' were off by as large a share or more. A small shift whose initial- and final-state parts nearly cancel can be off by a larger one. A member with unlike atoms of an element gives the sort that its note names. Unless the quantity names an element, that atom can be of another element from one member to the next, as the one that binds comes first. Outside metals each face has its own zero, its vacuum level, so a change of binding energy between faces includes that of their potentials, and spectra wouldn't show it as it stands. Members can differ in their site and coverage, and their own records have the known errors."], "members": [{"member": "EtSH", "note": "1s of C in C2H5S, bonded to 2 H, C and S; its sort is unchecked against measurements", "r²SCAN": 289.63, "HSE06": 289.64, "PBEsol": 289.63}, {"member": "EtCOOH", "note": "1s of C in C3H5O2, bonded to 2 O and C; its own record has a doubt; its sort is unchecked against measurements. Its energy was slow to settle, probably as electrons drifted into a level that the hole pulls down, so every functional's value may include some or all of that transfer.", "r²SCAN": 293.14, "HSE06": 293.4, "PBEsol": 293.02}], "agreement": {"margin": 0.1, "all methods": {"on_each_member's_sign": {"agree": 2, "disagree": 0}, "on_each_pair's_order": {"agree": 1, "disagree": 0}}, "HSE06 against r²SCAN": {"on_each_member's_sign": {"agree": 2, "disagree": 0}, "on_each_pair's_order": {"agree": 1, "disagree": 0}, "mean_difference": 0.135, "mean_absolute_difference_as_percent_of_the_mean_size": 0.0, "mean_absolute_difference_in_changes_between_members_as_percent_of_their_mean_size": 7.1}, "PBEsol against r²SCAN": {"on_each_member's_sign": {"agree": 2, "disagree": 0}, "on_each_pair's_order": {"agree": 1, "disagree": 0}, "mean_difference": -0.06, "mean_absolute_difference_as_percent_of_the_mean_size": 0.0, "mean_absolute_difference_in_changes_between_members_as_percent_of_their_mean_size": 3.4}}}, {"quantity": "shift from the substrate's own line, of a surface atom that the species has changed, in eV", "methods_and_checks": ["Plane-wave PAW DFT in VASP 6.6.1, as the difference of total energies with and without a core hole, corrected on a surface for the hole's periodic images. Each functional takes the same structure, which r²SCAN+rVV10 in our DFT code relaxed, mostly from a learned potential's proposal. Each element's binding energies are tied to one measured line, so the functionals' agreement on their size shows little, and it's their changes between members that test them. The runs have a frozen core, and on our test molecules r²SCAN's 2p shifts of Al, Si, P and S were on average 6 to 7% larger than all-electron PySCF's, by up to 0.6 eV, and some metals' were off by as large a share or more. A small shift whose initial- and final-state parts nearly cancel can be off by a larger one. A member with unlike atoms of an element gives the sort that its note names. Unless the quantity names an element, that atom can be of another element from one member to the next, as the one that binds comes first. Outside metals each face has its own zero, its vacuum level, so a change of binding energy between faces includes that of their potentials, and spectra wouldn't show it as it stands. Members can differ in their site and coverage, and their own records have the known errors."], "members": [{"member": "EtSH", "note": "3d5/2 of surface Zr bonded to 6 O, and to S of the species; its sort is unchecked against measurements", "r²SCAN": -0.21, "HSE06": -0.22, "PBEsol": -0.2}, {"member": "EtCOOH", "note": "3d5/2 of surface Zr bonded to 6 O, and to O of the species; its sort is unchecked against measurements", "r²SCAN": 0.32, "HSE06": 0.35, "PBEsol": 0.3}], "agreement": {"margin": 0.1, "all methods": {"on_each_member's_sign": {"agree": 2, "disagree": 0}, "on_each_pair's_order": {"agree": 1, "disagree": 0}}, "HSE06 against r²SCAN": {"on_each_member's_sign": {"agree": 2, "disagree": 0}, "on_each_pair's_order": {"agree": 1, "disagree": 0}, "mean_difference": 0.01, "mean_absolute_difference_as_percent_of_the_mean_size": 7.5, "mean_absolute_difference_in_changes_between_members_as_percent_of_their_mean_size": 7.5}, "PBEsol against r²SCAN": {"on_each_member's_sign": {"agree": 2, "disagree": 0}, "on_each_pair's_order": {"agree": 1, "disagree": 0}, "mean_difference": -0.005, "mean_absolute_difference_as_percent_of_the_mean_size": 5.7, "mean_absolute_difference_in_changes_between_members_as_percent_of_their_mean_size": 5.7}}}]}